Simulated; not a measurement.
{"formula": "CaMg(TeO3)2", "space_group": "C2/c", "property": "electric field gradients and quadrupole couplings", "method": {"name": "r²SCAN", "program": "dft", "known_error": "In our tests on 74 crystals, 83 quadrupole couplings of various elements lay typically 10% from the measured ones, and within 25% four times in five, though small ones can be far off."}, "notes": ["The gradients are for atoms at rest. Vzz is the tensor's principal value of largest size. A coupling is the size of eQVzz/h, for the isotope's tabulated quadrupole moment Q (Stone, IAEA, INDC(NDS)-0833, 2021). A site's number counts its element's sites in the structure's order.", "Spin–orbit coupling is left out, which can move the gradients at and beside Te. In our tests it moved some heavy elements' by next to nothing, and Bi's in Bi₂Se₃ by over half.", "The remaining notes are on the crystal's structure and ground state.", "The gap in r²SCAN is typically 20 to 30% too narrow, by our tests."], "values": {"sites": {"Ca": {"Vzz_1e21_V_per_m2": 4.7, "asymmetry": 0.31, "isotope": "43Ca", "quadrupole_coupling_size_MHz": 4.64, "highest_NQR_line_MHz": 0.983}, "Mg": {"Vzz_1e21_V_per_m2": 1.76, "asymmetry": 0.44, "Vzz_axis": "at 86° to its shortest bond (to O)", "isotope": "25Mg", "quadrupole_coupling_size_MHz": 8.48, "highest_NQR_line_MHz": 2.46}, "Te": {"Vzz_1e21_V_per_m2": -46.5, "asymmetry": 0.17}, "O1": {"Vzz_1e21_V_per_m2": 9.74, "asymmetry": 0.21, "isotope": "17O", "quadrupole_coupling_size_MHz": 6.03, "highest_NQR_line_MHz": 1.79}, "O2": {"Vzz_1e21_V_per_m2": 9.86, "asymmetry": 0.36, "isotope": "17O", "quadrupole_coupling_size_MHz": 6.1, "highest_NQR_line_MHz": 1.79}, "O3": {"Vzz_1e21_V_per_m2": 10.6, "asymmetry": 0.19, "isotope": "17O", "quadrupole_coupling_size_MHz": 6.53, "highest_NQR_line_MHz": 1.95}}}, "structure": {"cell": {"a": 10.195, "b": 10.323, "c": 7.005, "beta": 116.17}, "sites": [["Ca", "4e", 0, 0.0597, 0.25], ["Mg", "4e", 0, 0.7418, 0.25], ["Te", "8f", 0.1951, 0.3622, 0.2709], ["O", "8f", 0.099, 0.1207, 0.6469], ["O", "8f", 0.1288, 0.367, 0.9789], ["O", "8f", 0.1912, 0.1829, 0.301]], "relaxed_in": "r²SCAN", "starting_structure": "a calculated one from the Alexandria database"}, "ground_state": {"method": "r²SCAN", "program": "dft", "energy_above_hull_meV_per_atom": 95, "magnetic_order": "none"}, "run_times": {"this_property": ["r²SCAN single point with electric field gradients (20 atoms, 120 k-points): 11 s on 16 vCPUs (AMD EPYC)."]}}